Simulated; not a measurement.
{"material": "amorphous Ga₈₃Si₉In₈ oxide", "family": "amorphous oxide semiconductors", "design": {"base": "Ga", "second": "In", "second_percent": 8, "third": "Si", "third_percent": 9, "fourth": null, "fourth_percent": 0}, "nominal_atomic_percent": {"Ga": 32.61, "In": 3.14, "O": 60.71, "Si": 3.54}, "method": "One cell of this glass, which learned potentials quenched from the melt and DFT then relaxed. One cell's values scatter about the glass's. Springs kept the hot anions from pairing. So fast a quench leaves more disorder than a real glass has, and the composition may really crystallise or unmix. VASP then calculated the cells in r²SCAN+rVV10 at one k-point, without spin. A cell counts as relaxed if no force is over 0.15 eV/Å. A learned potential proposes how the ions follow a strain or a field, and directions in which it slides are pinned. That can leave one cell's modulus a fifth too high. The moduli are Voigt's averages, an upper bound. Neighbours are counted within 1.32 times the cation's usual distance to its three nearest anions, and their means are over the cations. The mean bond length averages each kind of bond's median. The formation energy is from the elements' crystals and molecules, whose runs had their own cutoff and k-meshes, with no correction. The electrons' responses are plain r²SCAN's. The spectrum is of independent electrons on a finer mesh, with the empty bands raised by HSE06's shift. Tauc's line is fitted where α is 30,000 to 200,000 per cm, and no gap is given where it ends well below the cells' lowest transitions. The index is at 633 nm, from ε∞ in a finite field, with that spectrum's dispersion.", "check_against_measurements": {"summary": "Against measurements on dense films and bulk glasses of oxides and oxynitrides, this method's mean error, and its root-mean-square error in a change, were: density 1% low and 5% (45 cases); Young's modulus 18% low and 21% (29 cases); index 1% high and 3% (34 cases); dielectric constant κ 3% low and 37% (76 cases); Tauc gap 13% low and 23% (31 cases, and 1 with no value). Over amorphous materials of all sorts, they were 1% high and 2% for 50 bond lengths, and 1% high and 13% for 53 coordination numbers. No formation energy or thermal conductivity was compared.", "properties": {"density": {"bar": "met", "least_change_taken_as_resolved": "12%"}, "Young's modulus": {"bar": "missed, with an error in a change of 21% (23% among films), against a bar of 11% and 64% for predicting no change", "least_change_taken_as_resolved": "26%"}, "refractive index": {"bar": "missed, with an error in a change of 4.1% among films, against a bar of 3.5% and 19% for predicting no change", "least_change_taken_as_resolved": "7%"}, "dielectric constant κ": {"bar": "missed, with an error in a change of 37% (45% among films), against a bar of 15% and 90% for predicting no change", "least_change_taken_as_resolved": "57%"}, "mean bond length": {"bar": "missed, with an error in a change of 2.7% among films, against a bar of 2% and 22% for predicting no change", "least_change_taken_as_resolved": "4%"}, "mean coordination number": {"bar": "missed, with an error in a change of 13% (15% among films), against a bar of 10% and 69% for predicting no change", "least_change_taken_as_resolved": "17%"}}}, "atoms_in_the_cell": {"Ga": 33, "In": 3, "O": 62, "Si": 4}, "density_g_per_cm3": 4.963, "youngs_modulus_gpa": 98.86, "mean_coordination": 4.5, "mean_bond_length_angstrom": 1.893, "formation_energy_ev_per_atom": -2.094, "bulk_modulus_gpa": 76.188, "shear_modulus_gpa": 38.505, "failures": [], "structure_from_the_learned_potential": {"cubic_cell_side_angstrom": 10.793, "positions_angstrom": {"Ga": [[1.076, 7.507, 5.306], [7.295, 10.404, 4.597], [1.585, 8.702, 2.334], [8.183, 8.203, 8.21], [5.756, 4.447, 4.153], [2.824, 5.876, 3.154], [4.364, 7.44, 5.166], [6.803, 1.56, 2.645], [2.528, 5.5, 7.047], [10.022, 5.668, 7.2], [1.637, 4.087, 1.352], [3.865, 10.693, 4.48], [6.776, 10.668, 0.119], [7.081, 4.13, 1.489], [0.525, 4.447, 4.718], [10.616, 10.5, 4.282], [1.94, 1.133, 2.884], [8.989, 9.216, 2.09], [9.293, 1.041, 10.604], [9.302, 2.161, 5.646], [5.758, 4.282, 6.977], [4.6, 6.054, 0.552], [1.679, 6.283, 9.554], [8.634, 3.293, 8.214], [7.252, 6.832, 5.681], [7.362, 5.436, 9.697], [9.981, 4.37, 10.595], [1.302, 10.54, 6.56], [3.232, 2.767, 5.799], [10.735, 8.936, 10.374], [5.037, 7.141, 8.205], [9.831, 2.588, 2.621], [4.761, 10.271, 7.121]], "In": [[3.432, 8.979, 10.115], [4.067, 1.618, 0.73], [4.86, 9.245, 2.158]], "O": [[8.218, 1.648, 7.245], [2.777, 1.567, 4.533], [5.593, 10.576, 5.434], [9.211, 8.478, 9.624], [10.714, 8.799, 1.467], [4.378, 5.822, 4.15], [5.711, 7.613, 6.413], [10.793, 1.065, 2.88], [5.808, 0.613, 8.082], [3.309, 2.361, 7.564], [7.753, 9.753, 7.221], [8.466, 10.666, 1.031], [3.123, 10.447, 6.227], [0.13, 0.153, 10.518], [10.683, 3.391, 1.251], [1.476, 8.115, 9.882], [2.809, 0.198, 10.382], [4.984, 3.333, 5.571], [8.043, 7.738, 1.711], [6.912, 4.04, 8.381], [9.003, 9.651, 3.907], [8.381, 5.013, 0.433], [5.83, 3.193, 2.784], [10.759, 0.89, 5.74], [0.419, 9.14, 5.702], [1.457, 2.255, 9.423], [3.802, 0.329, 2.552], [9.931, 3.353, 4.276], [4.055, 8.832, 4.052], [2.374, 2.399, 1.618], [1.547, 10.119, 3.515], [4.455, 5.516, 7.413], [0.9, 6.339, 7.805], [0.826, 5.29, 0.042], [2.366, 4.603, 8.705], [5.487, 7.178, 1.852], [6.783, 7.053, 8.934], [6.513, 10.508, 2.902], [2.739, 7.09, 6.041], [7.98, 1.376, 4.471], [1.537, 4.554, 3.204], [9.253, 5.148, 8.89], [5.419, 9.512, 0.142], [7.096, 5.396, 2.902], [2.014, 4.18, 5.832], [1.64, 7.267, 3.508], [1.212, 10.557, 8.324], [5.956, 4.92, 0.148], [10.711, 6.042, 5.401], [6.095, 1.429, 0.815], [8.672, 7.035, 6.836], [4.335, 8.872, 8.237], [8.179, 2.564, 1.835], [3.931, 3.042, 10.08], [3.838, 6.798, 9.812], [9.377, 2.675, 9.807], [3.2, 5.306, 1.452], [6.935, 7.694, 4.088], [9.692, 3.734, 6.769], [6.849, 5.034, 5.598], [3.055, 8.474, 1.33], [7.906, 0.354, 9.478]], "Si": [[1.44, 0.657, 9.622], [7.393, 0.396, 7.915], [6.95, 6.994, 2.607], [2.834, 3.062, 8.939]]}}, "structure_relaxed_by_dft": {"cubic_cell_side_angstrom": 10.785, "positions_angstrom": {"Ga": [[1.084, 7.508, 5.317], [7.278, 10.367, 4.601], [1.586, 8.68, 2.331], [8.167, 8.214, 8.203], [5.756, 4.421, 4.149], [2.819, 5.851, 3.169], [4.377, 7.427, 5.157], [6.819, 1.528, 2.645], [2.53, 5.497, 7.042], [10.025, 5.684, 7.191], [1.647, 4.082, 1.34], [3.832, 10.664, 4.474], [6.784, 10.636, 0.103], [7.079, 4.106, 1.478], [0.504, 4.441, 4.717], [10.613, 10.479, 4.285], [1.939, 1.124, 2.875], [8.973, 9.199, 2.101], [9.276, 1.082, 10.63], [9.279, 2.166, 5.628], [5.755, 4.259, 6.977], [4.589, 6.046, 0.545], [1.694, 6.296, 9.549], [8.636, 3.311, 8.196], [7.259, 6.815, 5.675], [7.368, 5.442, 9.699], [9.99, 4.375, 10.58], [1.283, 10.552, 6.572], [3.222, 2.756, 5.801], [10.72, 8.968, 10.371], [5.034, 7.137, 8.196], [9.833, 2.579, 2.602], [4.753, 10.279, 7.115]], "In": [[3.421, 8.986, 10.097], [4.084, 1.629, 0.738], [4.862, 9.235, 2.147]], "O": [[8.204, 1.669, 7.22], [2.762, 1.558, 4.533], [5.576, 10.566, 5.424], [9.185, 8.513, 9.625], [10.704, 8.79, 1.477], [4.383, 5.794, 4.16], [5.722, 7.606, 6.413], [10.784, 1.048, 2.878], [5.799, 0.638, 8.078], [3.301, 2.356, 7.574], [7.743, 9.771, 7.2], [8.465, 10.647, 1.034], [3.103, 10.432, 6.236], [0.131, 0.181, 10.544], [10.694, 3.353, 1.219], [1.465, 8.135, 9.866], [2.815, 0.216, 10.376], [4.984, 3.305, 5.566], [8.032, 7.717, 1.705], [6.91, 4.039, 8.386], [8.992, 9.625, 3.927], [8.389, 5.009, 0.449], [5.832, 3.161, 2.771], [10.738, 0.904, 5.736], [0.408, 9.14, 5.715], [1.458, 2.283, 9.446], [3.811, 0.324, 2.547], [9.894, 3.355, 4.255], [4.054, 8.811, 4.036], [2.387, 2.395, 1.619], [1.564, 10.097, 3.523], [4.456, 5.501, 7.41], [0.907, 6.359, 7.794], [0.835, 5.303, 0.05], [2.366, 4.613, 8.707], [5.477, 7.162, 1.848], [6.777, 7.062, 8.94], [6.525, 10.457, 2.886], [2.755, 7.093, 6.044], [7.948, 1.365, 4.446], [1.519, 4.533, 3.2], [9.254, 5.17, 8.885], [5.415, 9.485, 0.122], [7.088, 5.375, 2.904], [2.007, 4.176, 5.827], [1.638, 7.253, 3.515], [1.179, 10.582, 8.34], [5.953, 4.912, 0.145], [10.696, 6.049, 5.389], [6.103, 1.409, 0.804], [8.671, 7.042, 6.835], [4.336, 8.874, 8.231], [8.19, 2.528, 1.79], [3.936, 3.066, 10.092], [3.819, 6.796, 9.797], [9.382, 2.691, 9.78], [3.206, 5.286, 1.461], [6.918, 7.682, 4.083], [9.705, 3.752, 6.749], [6.856, 5.013, 5.601], [3.057, 8.462, 1.318], [7.91, 0.38, 9.464]], "Si": [[1.434, 0.684, 9.64], [7.385, 0.422, 7.907], [6.939, 6.974, 2.602], [2.838, 3.076, 8.947]]}}, "run_times": ["melt and quench on the learned potential PET-MAD-S 1.6 (with VASP's single points, to correct its pressure), 6 runs (99 to 102 atoms): 2,092 to 3,325 s each on 16 vCPUs (AMD EPYC, Intel Xeon).", "r²SCAN+rVV10 relaxation in VASP, 6 runs (99 to 102 atoms): 817 to 3,334 s each on 16 vCPUs (AMD EPYC, Intel Xeon).", "r²SCAN response to a field in VASP, 4 runs (99 to 102 atoms): 1,050 to 2,041 s each on 16 vCPUs (AMD EPYC, Intel Xeon).", "r²SCAN+rVV10 force constants in VASP, 4 runs (99 to 102 atoms): 1,388 to 1,708 s each on 16 vCPUs (AMD EPYC, Intel Xeon).", "r²SCAN+rVV10 elastic constants in VASP, 6 runs (99 to 102 atoms): 1,992 to 3,617 s each on 16 vCPUs (AMD EPYC, Intel Xeon).", "HSE06 levels in VASP, 4 runs (99 to 102 atoms): 247 to 384 s each on 16 vCPUs (AMD EPYC, Intel Xeon).", "r²SCAN optical spectrum in VASP, 4 runs (99 to 102 atoms): 1,294 to 1,955 s each on 16 vCPUs (AMD EPYC, Intel Xeon)."]}